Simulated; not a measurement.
{"formula": "Li3IrH6", "space_group": "Pnma", "property": "band gap", "method": {"name": "HSE06, without phonons or spin–orbit coupling, but for the values that name the coupling", "program": "dft", "known_error": "In our tests on nine compounds of Pd, Pt or Ir without moments, none an oxide, fluoride or chloride, HSE06 missed the measured gap by 0.3 eV on average, either way."}, "notes": ["If this gap lies between the filled and the empty d levels of Ir, excitations within that shell can absorb light far below it.", "HSE06's band edges were sought on its k-mesh, at points where the ground state's bands lie at or near their edges, and where its own levels pointed to a narrower gap. So a place that symmetry doesn't fix is usually taken from those bands, and is only rough.", "The change that spin–orbit coupling makes to the gap is from HSE06 made self-consistent with it.", "Coordinates of k are in the reciprocal axes of the conventional cell."], "values": {"band_gap_eV": 4.17, "gap_type": "indirect", "valence_top_at": "Γ", "conduction_bottom_at": "near k = (0, 0.42, 0)", "least_direct_gap_eV": 4.41, "least_direct_gap_at": "near k = (0, 0.42, 0)", "band_gap_with_spin_orbit_eV": 4.09, "least_direct_gap_with_spin_orbit_eV": 4.22}, "structure": {"cell": {"a": 8.464, "b": 4.742, "c": 8.501}, "sites": [["Li", "4c", 0.0401, 0.25, 0.1323], ["Li", "4c", 0.2292, 0.25, 0.7435], ["Li", "4c", 0.3977, 0.25, 0.0227], ["Ir", "4c", 0.2245, 0.25, 0.3971], ["H", "4c", 0.115, 0.25, 0.5585], ["H", "4c", 0.3294, 0.25, 0.2346], ["H", "8d", 0.1037, 0.0071, 0.3241], ["H", "8d", 0.1559, 0.5033, 0.9688]], "relaxed_in": "r²SCAN", "starting_structure": "a calculated one from the Materials Project"}, "ground_state": {"method": "r²SCAN", "program": "dft", "energy_above_hull_meV_per_atom": 0, "band_gap_eV": 3.52, "band_gap_with_spin_orbit_eV": 3.32, "magnetic_order": "none"}, "run_times": {"this_property": ["HSE06 single point with band energies, 2 runs (40 atoms): 15 s (12 k-points, bands at 2 k-points) and 27 s (16 k-points, bands at 3 k-points) on 16 vCPUs (AMD EPYC).", "HSE06+SOC single point with band energies (40 atoms, 12 k-points, bands at 2 k-points): 2.3 min on 16 vCPUs (AMD EPYC).", "Together these used 48 vCPU-minutes."]}}